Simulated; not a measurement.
{"formula": "Rb3InSb2", "space_group": "Ibam", "property": "electric field gradients and quadrupole couplings", "method": {"name": "r²SCAN+rVV10", "program": "dft", "known_error": "In our tests on 74 crystals, 83 quadrupole couplings of various elements lay typically 10% from the measured ones, and within 25% four times in five, though small ones can be far off."}, "notes": ["The gradients are for atoms at rest. Vzz is the tensor's principal value of largest size. A coupling is the size of eQVzz/h, for the isotope's tabulated quadrupole moment Q (Stone, IAEA, INDC(NDS)-0833, 2021). A site's number counts its element's sites in the structure's order.", "Spin–orbit coupling is left out, which can move the gradients at and beside In and Sb. In our tests it moved some heavy elements' by next to nothing, and Bi's in Bi₂Se₃ by over half.", "The remaining notes are on the crystal's structure and ground state.", "Without spin–orbit coupling, a narrow gap in r²SCAN+rVV10 of a compound of Sb, Te, Hg or Tl can be too wide as well as too narrow."], "values": {"sites": {"Rb1": {"Vzz_1e21_V_per_m2": -6.34, "asymmetry": 0.41, "isotope": "87Rb", "quadrupole_coupling_size_MHz": 20.5, "highest_NQR_line_MHz": 10.5}, "Rb2": {"Vzz_1e21_V_per_m2": -5.01, "asymmetry": 0.56, "isotope": "87Rb", "quadrupole_coupling_size_MHz": 16.2, "highest_NQR_line_MHz": 8.49}, "In": {"Vzz_1e21_V_per_m2": -0.56, "asymmetry": 0.07, "isotope": "115In", "quadrupole_coupling_size_MHz": 10.5, "highest_NQR_line_MHz": 1.75}, "Sb": {"Vzz_1e21_V_per_m2": -25.6, "asymmetry": 0.19, "Vzz_axis": "at 88° to its shortest bond (to In)", "isotope": "121Sb", "quadrupole_coupling_size_MHz": 336, "highest_NQR_line_MHz": 100}}}, "structure": {"cell": {"a": 8.617, "b": 15.709, "c": 7.529}, "sites": [["Rb", "4a", 0, 0, 0.25], ["Rb", "8j", 0.2081, 0.3264, 0], ["In", "4b", 0.5, 0, 0.25], ["Sb", "8j", 0.1881, 0.5978, 0]], "relaxed_in": "r²SCAN+rVV10", "starting_structure": "a calculated one, made by putting other elements into a structure from the Materials Project or the Crystallography Open Database and relaxing it with the learned potential PET-OMat"}, "ground_state": {"method": "r²SCAN+rVV10", "program": "dft", "energy_above_hull_meV_per_atom": 0, "magnetic_order": "none"}, "notes_on_the_results": {"notes": ["By Löwdin's projections, Sb's p orbital along the axis of Vzz holds 1.67 electrons, and the two across it 1.28 each on average. These counts move charge from anions to cations, so they compare only between sites with like neighbours, and to about 0.03 electron. In our tests such counts followed large changes of a gradient, but not always those of about 10%."]}, "run_times": {"this_property": ["r²SCAN+rVV10 single point with electric field gradients (12 atoms, 75 k-points): 52 s on 4 vCPUs (Intel Xeon).", "r²SCAN+rVV10 single point (12 atoms, 75 k-points): 41 s on 4 vCPUs (AMD EPYC).", "Together these used 6.2 vCPU-minutes."]}}